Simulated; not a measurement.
{"formula": "AgMn2InS4", "space_group": "I-42m", "property": "Bader charges", "method": {"name": "r²SCAN, with Bader's analysis of the density", "program": "our DFT code", "known_error": "In our tests on over 100 crystals, our DFT code's and VASP's mean charges of an element differed by 0.01 e in the median, and by about 0.3 e at most, in perchlorates, where our DFT code's match a calculation with all the electrons."}, "notes": ["A Bader charge is not an oxidation state: in a salt it's usually smaller, and in an alloy it also counts how the atoms share the space.", "Our own script averages the atoms' charges, and gives any maximum of the density on a bond between two like atoms of a non-metal or metalloid to those atoms.", "The remaining notes are on the crystal's structure and ground state.", "r²SCAN can choose the wrong magnetic order, or give one to a crystal that really has none."], "caution": "The crystal's structure or ground state is in some doubt; see the notes after the results.", "values": {"mean_charges_e": {"Ag": 0.42, "Mn": 1.22, "In": 1.35, "S": -1.05}, "mean_basin_volumes_Å3": {"Ag": 22.1, "Mn": 14.1, "In": 18.6, "S": 28.5}}, "structure": {"cell": {"a": 5.713, "c": 11.222}, "sites": [["Ag", "2a", 0, 0, 0], ["Mn", "4d", 0, 0.5, 0.25], ["In", "2b", 0, 0, 0.5], ["S", "8i", 0.2442, 0.2442, 0.367]], "relaxed_in": "r²SCAN", "starting_structure": "a calculated one from the Alexandria database"}, "ground_state": {"method": "r²SCAN", "program": "our DFT code", "energy_above_hull_meV_per_atom": 3, "magnetic_order": "antiferromagnetic"}, "notes_on_the_results": {"notes": ["The remaining notes are on the crystal's structure and ground state.", "Without a U, the gap in r²SCAN of a compound with moments on an open d shell can be several times too narrow."]}, "run_times": {"this_property": ["Our DFT code, r²SCAN single point with Bader charges (8 atoms, 200 k-points, spin-polarised): 43 s on 4 vCPUs (AMD EPYC)."]}}